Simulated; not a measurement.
{"formula": "MgSiAsP", "space_group": "I2_12_12_1", "property": "point defect", "of": {"defect": "P vacancy"}, "method": {"name": "HSE06 supercell at one k-point, with the atoms held where r²SCAN left them after a search in PBEsol, and corrected for its size", "program": "VASP 6.6.1, with our DFT code for the band gap and the permittivities, and pydefect 0.10.1 for the correction", "known_error": "Seven anion vacancies' levels were 0.5 eV from measured ones on average."}, "notes": ["Charges from +3 to −1 were calculated, in a supercell of 48 atoms whose images lie 10.6 Å apart. There, at one mean-value k-point, away from Γ, VASP relaxed 13 defect structures with PBEsol, and then, with r²SCAN, the best at each charge that the defect held. A relaxation stops, often at its first step in the second functional, once it is predicted to gain under 4 meV more in the first or 8 meV in the second, and that gain is counted. One that runs out of steps may have up to 50 meV left. The size correction (after Kumagai and Oba) uses a static permittivity of 10.3 to 10.7 by axis.", "The remaining notes are on the crystal's structure and ground state.", "The gap in r²SCAN is typically 20 to 30% too narrow, by our tests."], "caution": "Some of these results are doubtful; see the notes after them.", "structure": {"cell": {"a": 5.78, "b": 5.853, "c": 10.44}, "sites": [["Mg", "4c", 0, 0.25, 0.1172], ["Si", "4c", 0, 0.25, 0.621], ["As", "4a", 0.2838, 0, 0.25], ["P", "4b", 0.25, 0.5452, 0]], "relaxed_in": "r²SCAN", "starting_structure": "a calculated one, made by putting other elements into a structure from the Materials Project or the Crystallography Open Database and relaxing it with the learned potential PET-OMat"}, "values": {"host_band_gap_eV": 1.89, "stable_charges": [3, 1, 0, -1], "further_charges_may_be_stable": true, "transition_levels": [{"charges": "+3/+1", "above_valence_band_eV": 0.28, "below_conduction_band_eV": 1.61}, {"charges": "+1/0", "above_valence_band_eV": 0.88, "below_conduction_band_eV": 1.01}, {"charges": "0/-1", "above_valence_band_eV": 1.03, "below_conduction_band_eV": 0.86}]}, "ground_state": {"method": "r²SCAN", "program": "our DFT code", "energy_above_hull_meV_per_atom": 5, "magnetic_order": "none"}, "notes_on_the_results": {"notes": ["VASP then ran HSE06 on five of the defect's structures and on the perfect cell, with the atoms held. Those are the states that were stable in r²SCAN or might become so, and the hybrid hasn't tested any other charge. The valence-band top is the perfect cell's highest level, moved by r²SCAN's step from its k-point to the true top, and the gap of 1.9 eV is HSE06's by our DFT code.", "As the Fermi level rises through the gap, the defect's charge goes from +3 to +1, then 0, then −1. (+3/+1) lies 0.28 eV above the valence-band top and 1.61 eV below the conduction-band bottom. It takes more than one electron at once, but there the charge +2 lies 0.04 eV higher, so near that a negative U isn't shown. (+1/0) lies 0.88 eV above the valence-band top and 1.01 eV below the conduction-band bottom. (0/−1) lies 1.03 eV above the valence-band top and 0.86 eV below the conduction-band bottom.", "Counting from the valence-band top, the study from r²SCAN's energies, in the same gap, has (+3/+1) at 0.24 eV; (+1/0) at 0.85 eV; (0/−1) at 1.11 eV.", "At a charge of +3, its 2 nearest Si (at first 2.26 Å away) move about 0.6 Å outwards, and its 2 nearest Mg (at first 2.56 Å away) move about 0.4 Å outwards. At a charge of +1, its 2 nearest Si (at first 2.26 Å away) move about 0.25 Å inwards, and its 2 nearest Mg (at first 2.56 Å away) move about 0.25 Å outwards. At a charge of 0, with one unpaired electron and 68% of the atoms' spin on two Si and two As, its 2 nearest Si (at first 2.26 Å away) move about 0.05 Å inwards, and its 2 nearest Mg (at first 2.56 Å away) move about 0.25 Å inwards. At a charge of −1, its 2 nearest Si (at first 2.26 Å away) move about 0.1 Å inwards, and its 2 nearest Mg (at first 2.56 Å away) move about 0.35 Å inwards.", "That near the valence-band top, and at so high a charge, (+3/+1) may not lie in the gap at all, given the error of the correction for the cell's size.", "The charge 0 is stable by only 0.08 eV, which is within this method's error, so it may not be stable at all."]}, "run_times": {"this_property": ["Our DFT code, r²SCAN single point (8 atoms, 72 k-points): 10 s on 4 vCPUs (AMD EPYC).", "Our DFT code, HSE06 single point with band energies (8 atoms, 4×4×4 k-mesh, bands at 3 k-points): 42 s on 16 vCPUs (AMD EPYC).", "Our DFT code, r²SCAN single point with band energies (8 atoms, 5×5×5 k-mesh, bands at 4 k-points): 11 s on 4 vCPUs (AMD EPYC).", "Our DFT code, r²SCAN DFPT Γ-point phonons, permittivity and Born charges with their ground state (8 atoms, 96 k-points, further k-points of its own for the field's response): 31 s on 16 vCPUs (AMD EPYC).", "pydefect, finite-size charge corrections, 18 runs: 2 to 3 s each on 4 vCPUs, summing to 38 s.", "Its runs, timed or not, include those on the perfect crystal, and the semilocal search for the defect's structures."]}}